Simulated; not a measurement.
{"formula": "Ba2MnHfSe5", "space_group": "Cmc2_1", "property": "altermagnetism and spin splitting", "method": {"name": "r²SCAN+rVV10", "program": "dft", "known_error": "Its classing of a given order agreed with a second analysis for all 137 antiferromagnets in our tests, so it is as sure as the calculated order and structure."}, "notes": ["The values leave out spin–orbit coupling.", "The remaining notes are on the crystal's structure and ground state.", "Without a U, the gap in r²SCAN+rVV10 of a compound with moments on an open d shell can be several times too narrow.", "r²SCAN+rVV10 can choose the wrong magnetic order, or give one to a crystal that really has none."], "structure": {"cell": {"a": 4.145, "b": 18.507, "c": 13.122}, "sites": [["Ba", "4a", 0, 0.1116, 0], ["Ba", "4a", 0, 0.1272, 0.3743], ["Mn", "4a", 0, 0.4386, 0.2429], ["Hf", "4a", 0, 0.2077, 0.6676], ["Se", "4a", 0, 0.0624, 0.6364], ["Se", "4a", 0, 0.2866, 0.0337], ["Se", "4a", 0, 0.3052, 0.3081], ["Se", "4a", 0, 0.3475, 0.6835], ["Se", "4a", 0, 0.5006, 0.4074]], "relaxed_in": "r²SCAN+rVV10", "starting_structure": "a calculated one from the Alexandria database"}, "values": {"is_altermagnet": false, "largest_spin_moment_within_a_sphere_μB": 4.14, "best_other_order_less_best_altermagnet_meV_per_magnetic_atom": -37}, "ground_state": {"method": "r²SCAN+rVV10", "program": "dft", "energy_above_hull_meV_per_atom": 34, "magnetic_order": "antiferromagnetic"}, "notes_on_the_results": {"notes": ["In the calculated order, spins are opposed in all of the Mn–Mn pairs at 4.14 Å. The real crystal's pattern can be another.", "It isn't an altermagnet, since a translation takes one spin's atoms to the other's, which makes the two spins' bands the same at every k-point. Of the orders that were searched, the best altermagnet lies 37 meV per Mn higher. That compares the best order of each sort on the structure and k-points of the search's rougher runs, and so leaves out what each gains by relaxing."]}}